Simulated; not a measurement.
{"formula": "PdVS2", "space_group": "R-3m", "property": "electric field gradients and quadrupole couplings", "method": {"name": "r²SCAN", "program": "dft", "known_error": "In our tests on 74 crystals, none a known magnet or with a U, 83 quadrupole couplings lay typically 10% from the measured ones, but small ones can be far off, and in four salts with nearly degenerate d orbitals Fe's Mössbauer splittings were mostly 1.6 to 3 times too large."}, "notes": ["The gradients are for atoms at rest. Vzz is the tensor's principal value of largest size. A coupling is the size of eQVzz/h, for the isotope's tabulated quadrupole moment Q (Stone, IAEA, INDC(NDS)-0833, 2021).", "The gradients are those of the magnetic state, whose order, uneven filling of the orbitals or slight distortion can give a site a gradient or an asymmetry that the structure's symmetry forbids. Where it makes a site's atoms differ, the largest is given. An NQR line leaves out the hyperfine field of that order, which would split it.", "The remaining notes are on the crystal's structure and ground state.", "A non-collinear magnetic order, of which none was calculated, may be lower.", "Without a U, r²SCAN can turn an insulating sulfide or selenide with moments into a metal, as r²SCAN did GaV₄S₈ in our tests, though most such metals had no gap in HSE06 either.", "r²SCAN can give a metal moments that are too large, or that the real one lacks, and can choose the wrong order."], "caution": "Some of these results are doubtful; see the notes after them.", "values": {"sites": {"Pd": {"Vzz_1e21_V_per_m2": null}, "V": {"Vzz_1e21_V_per_m2": -5.59, "asymmetry": 0.31, "Vzz_axis": "at 54° to its shortest bond (to S)", "isotope": "51V", "quadrupole_coupling_size_MHz": 7.03, "highest_NQR_line_MHz": 1.49}, "S": {"Vzz_1e21_V_per_m2": 1.33, "asymmetry": 0.1, "isotope": "33S", "quadrupole_coupling_size_MHz": 2.24, "highest_NQR_line_MHz": 1.12}}}, "structure": {"cell": {"a": 3.187, "c": 22.424}, "sites": [["Pd", "3a", 0, 0, 0], ["V", "3b", 0, 0, 0.5], ["S", "6c", 0, 0, 0.1019]], "relaxed_in": "r²SCAN", "starting_structure": "a calculated one from the Alexandria database"}, "ground_state": {"method": "r²SCAN", "program": "dft", "energy_above_hull_meV_per_atom": 137, "magnetic_order": "antiferromagnetic"}, "notes_on_the_results": {"notes": ["In 10²¹ V/m², Vzz comes out as −3.09 (asymmetry 0.14) at Pd. That isn't given as a value, since it's what is left of large parts that cancel, on which our codes have disagreed.", "By Löwdin's projections, V's d orbitals hold 3.88 electrons, and dxy + dx²−y² − (dxz + dyz)/2 − dz² is −0.21, with z along the axis of Vzz. These counts move charge from anions to cations, so they compare only between sites with like neighbours, and to about 0.03 electron. A positive imbalance makes Vzz more positive, but uneven p orbitals, which aren't counted, often outweigh it.", "At S, a coarser mesh of k-points may change the gradient by up to a quarter, or by 0.04 × 10²¹ V/m² where it is small.", "The remaining notes are on the crystal's structure and ground state.", "Another structure of this formula, one from OQMD in space group P6_3/mmc, lies 45 meV per atom below the crystal.", "In its magnetic order, a distortion strains the crystal by up to 0.4%, which is averaged out in the structure that is given."]}, "run_times": {"this_property": ["r²SCAN single point with electric field gradients, 2 runs (8 atoms, spin-polarised): 83 s (1,344 k-points) and 5.4 min (2,992 k-points) on 16 vCPUs.", "r²SCAN single point (8 atoms, 1,944 k-points, spin-polarised): 81 s on 16 vCPUs (AMD EPYC).", "Together these used 2.2 vCPU-hours."]}}